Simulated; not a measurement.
{"formula": "CaLa2GeN", "space_group": "P4/mmm", "property": "orbital make-up of the electronic states", "method": {"name": "r²SCAN, with Löwdin's projections of the states", "program": "our DFT code", "known_error": "In our tests on 61 crystals, our DFT code and VASP agreed within 0.05 eV on a centre and 1 point on a share nine times in ten, but another choice of orbitals often changes a share by 10 to 60% of itself, and typically moves a centre by 0.1 eV, or by 0.3 for an early metal's d and 0.7 for a metal's p."}, "notes": ["Our DFT code projects the states on free atoms' orbitals, made orthogonal by Löwdin's method, and our own script averages over energy, so counts and shares are approximate.", "A shell's centre is the mean energy of the middle 80% of its filled states, over all its element's atoms, and its marks are the means around their 10% and 90% points. Its count includes its share of the bonds, so a formally empty shell has one too.", "What a shell has below the lowest energy that is counted, as in the 2s bands of N, O and F, is left out, so its count can be short.", "Energies are from the Fermi level, and states are counted down to −12 eV, or −17 for Ge 4s. A shell may have gaps between its marks, so its centre is a mean and needn't be a level. Weight in a distant band can pull a mark far out, and the centre too.", "Densities of states are of both spins, and are converged to about 5%, except beside narrow peaks and in dips. Those at the Fermi level are averaged over about 0.1 eV, so beside a steep edge they take in its tail.", "The rest of the states lies in shells that aren't named, such as most elements' outer s, or in no orbital, as between the atoms. Most metals' empty p shells aren't projected on, so their neighbours' counts and shares take in part of that weight.", "The empty d shell of Ca is projected on for the shares, and not for the counts.", "The d shells of Ca and La are wide enough to take in part of the neighbours' states, so their weight in the filled states and at the Fermi level can be too high.", "The f shell of La is empty in the free atom, so its count is mixed in from other states, and its weight in the filled states and at the Fermi level depends much on the projection."], "structure": {"cell": {"a": 5.026, "c": 4.811}, "sites": [["Ca", "1a", 0, 0, 0], ["La", "2e", 0, 0.5, 0.5], ["Ge", "1c", 0.5, 0.5, 0], ["N", "1b", 0, 0, 0.5]], "relaxed_in": "r²SCAN", "starting_structure": "a calculated one from the Alexandria database"}, "values": {"filled_shells": {"La 5d": {"electrons_per_atom": 1.9, "centre_eV": -2.36, "lower_mark_eV": -5.4, "upper_mark_eV": -0.3}, "La 4f": {"electrons_per_atom": 0.2, "centre_eV": -2.31, "lower_mark_eV": -3.9, "upper_mark_eV": -0.5}, "Ge 4s": {"electrons_per_atom": 1.5, "centre_eV": -8.12, "lower_mark_eV": -8.3, "upper_mark_eV": -7.9}, "Ge 4p": {"electrons_per_atom": 3.3, "centre_eV": -2.0, "lower_mark_eV": -2.8, "upper_mark_eV": -1.4}, "N 2p": {"electrons_per_atom": 4.1, "centre_eV": -3.38, "lower_mark_eV": -4.4, "upper_mark_eV": -2.2}}, "states_at_the_fermi_level_per_eV_per_atom": 0.44, "mean_states_per_eV_per_atom_in_ranges_from_the_fermi_level": {"−1.5 to 0 eV": 0.23, "−0.3 to 0 eV": 0.35, "0 to 0.3 eV": 0.54, "0 to 1.5 eV": 0.94}, "shares_at_the_fermi_level_percent": {"La 5d": 68, "Ca 3d": 14, "La 4f": 7, "Ge 4p": 5, "N 2p": 1, "the rest": 5}, "states_at_the_fermi_level_per_eV_per_atom_of_its_element": {"Ca 3d": 0.3, "La 5d": 0.74, "La 4f": 0.079, "Ge 4s": 0.011, "Ge 4p": 0.1, "N 2p": 0.027}}, "ground_state": {"method": "r²SCAN", "program": "our DFT code", "energy_above_hull_meV_per_atom": 33, "magnetic_order": "none"}, "notes_on_the_results": {"notes": ["Within 1.5 eV of the Fermi level the density of states, per eV and atom and averaged over about 0.1 eV, is highest (1.39) at +1.20 eV. Within 1.5 eV of the Fermi level it is lowest (0.026) at −0.95 eV."]}, "run_times": {"this_property": ["Our DFT code, r²SCAN single point with density of states, 2 runs (5 atoms, 392 k-points, 2,366-point k-mesh for the density of states): 20 s each on 4 vCPUs (AMD EPYC).", "Of these, the runs added for the analysis of the shells (methods run: r²SCAN) used 80 vCPU-seconds.", "Of these, the runs added for the analysis of the Fermi level (methods run: r²SCAN) used 80 vCPU-seconds.", "A calculation may also rest on runs that weren't added for it."]}}